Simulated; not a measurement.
{"formula": "Ca2BiMnO6", "space_group": "Cmc2_1", "property": "magnetic ground state among collinear orders", "method": {"name": "r²SCAN+U (U = 1.7 eV on Mn)", "program": "dft", "known_error": "On oxides and halides with a U in our tests, it told rightly whether a magnet has a net moment or is an antiferromagnet in 158 of 184, missed measured ordered moments by 0.3 μB on average, and gave an order to 10 of 11 that really have none. Its competing phases and elements may have used one too. Put on one zero, their energies agreed within 0.13 meV per atom in nine of ten, but about one magnetic run in fifty ended in another state."}, "notes": ["The moments are spins alone, and a site's is that within a sphere whose radius is about 0.4 of its atom's shortest bond.", "The values with spin–orbit coupling rest on a further run, with no atom moved and the spins started along c. All the others leave it out.", "In our tests on oxides, the gap in r²SCAN with a U missed measured ones by 0.5 eV on average, and was about as often too wide as too narrow."], "caution": "Some of these results are doubtful; see the notes after them.", "values": {"magnetic_order": "ferromagnetic", "kind_of_order_is_decided_in_this_method": true, "net_moment_μB_per_formula_unit": 2.0, "magnetisation_T": 0.16, "site_moments_μB": {"Mn": 1.57}, "with_spin_orbit": {"sizes_of_spin_moments_μB": {"Mn": 1.57}, "net_spin_moment_μB_per_formula_unit": 2.0}, "without_it_on_the_same_k_points": {"sizes_of_spin_moments_μB": {"Mn": 1.57}, "net_spin_moment_μB_per_formula_unit": 2.0}, "list_of_orders": [{"order": "parallel spins", "energy_meV_per_magnetic_atom": 0}, {"order": "spins opposed in none of the Mn–Mn pairs at 5.15 Å, half at 5.45 Å and half at 7.39 Å", "energy_meV_per_magnetic_atom": 1.0}, {"order": "spins opposed in 1/4 of the Mn–Mn pairs at 5.15 Å, 1/4 at 5.45 Å and 1/4 at 7.39 Å", "energy_meV_per_magnetic_atom": 1.2}, {"order": "spins opposed in none of the Mn–Mn pairs at 5.15 Å, all at 5.45 Å and all at 7.39 Å", "energy_meV_per_magnetic_atom": 1.9}, {"order": "spins opposed in all of the Mn–Mn pairs at 5.15 Å, none at 5.45 Å and all at 7.39 Å", "energy_meV_per_magnetic_atom": 2.5}]}, "structure": {"cell": {"a": 8.851, "b": 11.848, "c": 5.533}, "sites": [["Ca", "8b", 0.196, 0.1057, 0], ["Bi", "4a", 0, 0.4088, 0.0123], ["Mn", "4a", 0, 0.1835, 0.4508], ["O", "4a", 0, 0.0531, 0.319], ["O", "4a", 0, 0.183, 0.7558], ["O", "8b", 0.1523, 0.4967, 0.7515], ["O", "8b", 0.1551, 0.2453, 0.3307]], "relaxed_in": "r²SCAN+U (U = 1.7 eV on Mn)", "starting_structure": "a calculated one from the Open Quantum Materials Database"}, "ground_state": {"method": "r²SCAN+U", "program": "dft", "energy_above_hull_meV_per_atom": 44}, "notes_on_the_results": {"notes": ["By their coarse meshes of k-points, the list's energies can be several meV off.", "This is the lowest state found from 11 collinear starts. The list's distances and energies, per Mn, are from rougher runs with fewer k-points, on the structure relaxed from parallel spins. With the full k-points, and relaxed only where that promised a gain, the best other state lies 1.0 meV per Mn higher. The list leaves out further states, from +2.3 up.", "The electrons with a U may settle in several states, and this is the lowest that a search found in this cell."]}}